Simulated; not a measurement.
{"formula": "RbLuTe2", "space_group": "P6_3/mmc", "property": "relaxed structure and formation energy", "method": {"name": "r²SCAN+rVV10", "program": "dft"}, "notes": ["A learned potential took the relaxation's first steps, and DFT finished it. No distortion of lower symmetry was looked for, except any that an order of spins or orbitals brings, so the crystal may be unstable against one.", "The values with spin–orbit coupling rest on a further run, with no atom moved. All the others leave it out.", "The hull is built from a list of measured and predicted phases of these elements, in the same method. Most of those were relaxed by a learned potential and then loosely by DFT, which in a few left the potential's cell as it was.", "The formation energy is relative to bcc Rb, hcp Lu (ferromagnetic in r²SCAN+rVV10, unlike the real metal; the moments lower that metal by about 25 meV per Lu atom) and trigonal Te.", "The gap in r²SCAN+rVV10 is typically 20 to 30% too narrow, by our tests.", "With spin–orbit coupling a gap in r²SCAN+rVV10 is usually too narrow, so it needn't be nearer the real one than the gap without."], "values": {"formation_energy_eV_per_atom": -1.564, "energy_above_hull_meV_per_atom": 0, "cohesive_energy_eV_per_atom": 4.17, "band_gap_eV": 1.65, "gap_is_direct": false, "least_direct_gap_eV": 2.48, "density_g_per_cm3": 6.04, "volume_Å3_per_atom": 35.44, "magnetic_order": "none", "formation_energy_with_spin_orbit_eV_per_atom": -1.554, "band_gap_with_spin_orbit_eV": 1.35, "least_direct_gap_with_spin_orbit_eV": 2.16, "dimensions_of_bonding": 3, "is_polar": false, "nearest_neighbours_Å": {"Lu–Te": 3.04, "Rb–Te": 3.6}, "neighbours": {"Rb": "6 Te at 3.60 Å [RbTe₆ trigonal prism]", "Lu": "6 Te at 3.04 Å [LuTe₆ octahedron]", "Te": "3 Lu at 3.04 Å and 3 Rb at 3.60 Å"}, "lowest_mixture_of_other_formulas": [{"formula": "RbLu5Te8", "space_group": "C2/m", "share_of_atoms": 0.7, "formation_energy_eV_per_atom": -1.551, "structure_is_by_analogy": true}, {"formula": "Rb2Te", "space_group": "Pnma", "share_of_atoms": 0.3, "formation_energy_eV_per_atom": -1.198, "structure_is_from": "the Materials Project"}], "energy_above_that_mixture_meV_per_atom": -119}, "structure": {"cell": {"a": 4.402, "c": 16.896}, "sites": [["Rb", "2c", "1/3", "2/3", 0.25], ["Lu", "2a", 0, 0, 0], ["Te", "4f", "1/3", "2/3", 0.599]], "relaxed_in": "r²SCAN+rVV10", "before_relaxation": {"source": "a calculated one from the Alexandria database", "space_group": "P6_3/mmc", "cell": {"a": 4.454, "c": 17.104}, "sites": [["Rb", "2c", "1/3", "2/3", 0.25], ["Lu", "2a", 0, 0, 0], ["Te", "4f", "1/3", "2/3", 0.5978]]}}, "notes_on_the_results": {"notes": ["Through its 6 Te, Lu shares edges with 6 Lu. That count leaves out Rb.", "Another structure of this formula, one built by analogy with a form of RbSmTe₂, in space group R-3m, lies 2 meV per atom below the crystal, which counts as a tie, and has nearly the same volume.", "The relaxed crystal is itself among the listed phases, one built by analogy with a form of RbYTe₂.", "No moments survive from a start with parallel spins.", "The band gap is indirect, from Γ to M. The least direct gap lies at Γ."], "on_the_method": {"known_error": "On compounds with a large volume per atom in our tests, it missed measured formation enthalpies by 0.06 eV per atom and volumes by 1.7% on average. Its competing phases and elements may have used any of our builds. Put on one zero, their energies agreed within 0.13 meV per atom in nine of ten, but about one magnetic run in fifty ended in another state."}}, "run_times": {"relaxation_and_ground_state": ["The learned potential PET-MAD, first guess at the structure, which DFT may not use (8 atoms): 12 s on 4 vCPUs (Intel Xeon).", "r²SCAN+rVV10 single point, 2 runs (8 atoms, 50 k-points): 9 s and 17 s (spin-polarised) on 4 vCPUs (Intel Xeon).", "r²SCAN+rVV10 relaxation (8 atoms, 50 k-points, 5 steps): 17 s on 4 vCPUs (Intel Xeon).", "r²SCAN+rVV10 relaxation (8 atoms, 243 k-points, 5 steps): 11 s on 16 vCPUs (Intel Xeon).", "r²SCAN+rVV10 single point with band energies, 2 runs (8 atoms, 50 k-points): 12 s (bands at 8 k-points) and 20 s (bands at 47 k-points) on 4 vCPUs (Intel Xeon).", "r²SCAN+rVV10+SOC single point with band energies, 2 runs (8 atoms, 50 k-points): 7 s (with a search for the band edges over many further k-points) and 13 s (bands at 10 k-points) on 16 vCPUs (Intel Xeon).", "Together these used 14 vCPU-minutes."]}}